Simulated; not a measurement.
{"formula": "TaIrTe4", "space_group": "Cm", "property": "optical response and colour of a metal", "method": {"name": "r²SCAN+rVV10", "program": "dft", "known_error": "In our tests on 21 metals, its reflectance near 633 nm missed the measured one by 4 percentage points in the median, but by 19 to 28 in copper, TiN and AuAl₂, and in an earlier test by 38 in VN."}, "notes": ["The spectrum is that of independent particles, without local fields or spin–orbit coupling. The free electrons' damping isn't calculated, but taken as 0.1 eV. The transitions between bands are smeared by 0.1 eV, and their lifetimes, which would smooth peaks and dips, are left out.", "A reflectance is a flat surface's at normal incidence, and the colour is that of its mirror reflection in daylight. They and ε are means over polarisations. The film is free-standing and has that mean ε, and the sunlight is AM1.5G. The sphere is far smaller than the wavelength, and a value for a range is a mean over photon energy.", "Local fields would change ε most for light polarised perpendicular to its layers."], "caution": "The crystal's structure or ground state is in some doubt; see the notes after the results.", "structure": {"cell": {"a": 13.897, "b": 3.819, "c": 6.25, "beta": 103.97}, "sites": [["Ir", "2a", 0, 0, 0], ["Ta", "2a", 0.489, 0, 0.6137], ["Te", "2a", 0.0995, 0, 0.4322], ["Te", "2a", 0.3974, 0, 0.1462], ["Te", "2a", 0.6358, 0, 0.971], ["Te", "2a", 0.8486, 0, 0.6346]], "relaxed_in": "r²SCAN+rVV10", "starting_structure": "a calculated one from the Alexandria database"}, "values": {"unscreened_plasma_energy_of_free_electrons_eV": null, "polarisation_of_plasmon_and_onset": "none, as they are those of the mean ε", "lowest_plasmon_eV": null, "interband_onset_eV": null, "reflectance_percent": {"450 nm": 40, "550 nm": 38, "633 nm": 42, "650 nm": 41}, "permittivity_at_633_nm": {"ε1": 14, "ε2": 12}, "interband_ε2": {"0.5 eV": 11, "0.75 eV": 12, "1 eV": 6.8, "1.25 eV": 7.6, "1.5 eV": 8.7, "2 eV": 13, "3 eV": 12, "5 eV": 11}, "colour_CIELAB": {"L*": 69, "a*": 3, "b*": -1, "C*": 3}, "sunlight_absorbed_by_an_opaque_piece_percent": 60, "daylight_through_a_10_nm_film_percent": 34, "width_of_hyperbolic_range_eV": 0.0, "absorption_of_a_small_sphere_in_water_um2_per_um3": {"400 to 700 nm": 8.9, "700 to 1350 nm": 2.9}, "mean_interband_ε2_from_800_to_2500_nm": 9.0}, "ground_state": {"method": "r²SCAN+rVV10", "program": "dft", "energy_above_hull_meV_per_atom": 9, "magnetic_order": "none"}, "notes_on_the_results": {"notes": ["In this method it is a semimetal, whose few free carriers depend on how the Fermi level is smeared. Their plasma energy comes out about 0.8 eV (1.0 along b, 0.7 at 26° from a and 0.6 at 12° from c), which is too rough to count as a value, and the plasmon gets none either.", "Up to 8 eV, the mean ε₂ of the transitions between bands has local peaks of 12 at 0.7 eV, 13 at 2.0 eV, 13 at 2.9 eV and 15 at 4.0 eV. It is already over 1 at 0.3 eV, the lowest energy that is looked at, so no onset is given.", "At 633 nm, depending on the polarisation, the reflectance runs from 37 to 46%, a contrast of 9 points.", "The absorption of a small sphere of it in water has no strong, clear peak between 0.5 and 5 eV, but rises to 44 μm² per μm³ by 5 eV. The sphere's plasmon needs ε₁ near −3.5 and a small ε₂.", "From 4.22 eV to 5.78 eV, ε₁ is negative for one polarisation and positive for another. But to count as hyperbolic it has to be larger in size than ε₂ in both, and no such range is 0.05 eV wide. Within that stretch it comes nearest at 5.04 eV, where ε is −3.5 + 10i along c and 3.8 + 11i perpendicular to the bc plane.", "The remaining notes are on the crystal's structure and ground state.", "The crystal lies 9 meV per atom above another structure of this formula, one from the Materials Project in space group Pmn2_1."]}, "run_times": {"this_property": ["r²SCAN+rVV10 single point with independent-particle optics (6 atoms, 392 k-points, 196-point k-mesh for the optics, 103 bands, k·p interpolation between the k-points): 80 s on 4 vCPUs (AMD EPYC)."]}}